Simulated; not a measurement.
{"formula": "TaRu", "space_group": "P4/mmm", "property": "orbital make-up of the electronic states", "method": {"name": "r²SCAN, with Löwdin's projections of the states", "program": "our DFT code", "known_error": "In our tests on 61 crystals, our DFT code and VASP agreed within 0.05 eV on a centre and 1 point on a share nine times in ten, but another choice of orbitals often changes a share by 10 to 60% of itself, and typically moves a centre by 0.1 eV, or by 0.3 for an early metal's d and 0.7 for a metal's p."}, "notes": ["Our DFT code projects the states on free atoms' orbitals, made orthogonal by Löwdin's method, and our own script averages over energy, so counts and shares are approximate.", "A shell's centre is the mean energy of the middle 80% of its filled states, over all its element's atoms, and its marks are the means around their 10% and 90% points. Its count includes its share of the bonds, so a formally empty shell has one too.", "Energies are from the Fermi level, and states are counted down to −12 eV, or −17 for Ta 5d. A shell may have gaps between its marks, so its centre is a mean and needn't be a level. Weight in a distant band can pull a mark far out, and the centre too.", "Densities of states are of both spins, and are converged to about 5%, except beside narrow peaks and in dips. Those at the Fermi level are averaged over about 0.1 eV, so beside a steep edge they take in its tail.", "The rest of the states lies in shells that aren't named, such as most elements' outer s, or in no orbital, as between the atoms. Most metals' empty p shells aren't projected on, so their neighbours' counts and shares take in part of that weight.", "These states are calculated without spin–orbit coupling, which would split Ta 5d.", "The remaining notes are on the crystal's structure and ground state.", "A real form can lie above another if it is made at high pressure or temperature. DFT can also misrank two forms, as r²SCAN puts rutile above anatase, and hcp Co above bcc."], "caution": "The crystal's structure or ground state is in some doubt; see the notes after the results.", "values": {"filled_shells": {"Ta 5d": {"electrons_per_atom": 3.8, "centre_eV": -3.47, "lower_mark_eV": -5.5, "upper_mark_eV": -0.8}, "Ru 4d": {"electrons_per_atom": 7.3, "centre_eV": -3.43, "lower_mark_eV": -5.3, "upper_mark_eV": -1.4}}, "states_at_the_fermi_level_per_eV_per_atom": 0.92, "mean_states_per_eV_per_atom_in_ranges_from_the_fermi_level": {"−1.5 to 0 eV": 0.48, "−0.3 to 0 eV": 0.82, "0 to 0.3 eV": 1.05, "0 to 1.5 eV": 1.14}, "shares_at_the_fermi_level_percent": {"Ta 5d": 52, "Ru 4d": 38, "the rest": 10}, "states_at_the_fermi_level_per_eV_per_atom_of_its_element": {"Ta 5d": 0.95, "Ru 4d": 0.7}}, "structure": {"cell": {"a": 3.044, "c": 3.393}, "sites": [["Ta", "1a", 0, 0, 0], ["Ru", "1d", 0.5, 0.5, 0.5]], "relaxed_in": "r²SCAN", "starting_structure": "a measured one from the Crystallography Open Database"}, "ground_state": {"method": "r²SCAN", "program": "our DFT code", "energy_above_hull_meV_per_atom": 76, "magnetic_order": "none"}, "notes_on_the_results": {"notes": ["Within 1.5 eV of the Fermi level the density of states, per eV and atom and averaged over about 0.1 eV, is highest (1.35) at +0.85 eV. Within 1.5 eV of the Fermi level it is lowest (0.24) at −0.85 eV.", "The remaining notes are on the crystal's structure and ground state.", "The crystal lies 76 meV per atom above another structure of this formula, one from our own calculations in space group P2/m."]}, "run_times": {"this_property": ["Our DFT code, r²SCAN single point with density of states (2 atoms, 1,584 k-points, 9,196-point k-mesh for the density of states): 13 s on 4 vCPUs (AMD EPYC)."]}}